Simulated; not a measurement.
{"formula": "WO3N2H4", "space_group": "P3_221", "property": "effective masses", "method": {"name": "r²SCAN+U+rVV10 without spin–orbit coupling or phonons, as the bare bands' conductivity masses, averaged over each edge's carriers at 300 K", "program": "The DFT code and BoltzTraP2 26.3.1", "known_error": "We have no test on the edges of a gap that may lie between d levels, whose masses depend strongly on the functional and the U."}, "notes": ["A carrier's mass is the harmonic mean over directions.", "The distance to the next band is the least at one k-point, among the states within 0.1 eV of the edge.", "A density-of-states mass gives the effective density of states at 300 K, and can lie under the conductivity mass where a band isn't parabolic.", "Spin–orbit coupling on its heavy atoms can change the masses markedly.", "Coordinates of k are in the reciprocal axes of the conventional cell.", "The remaining notes are on the crystal's structure and ground state.", "In our tests on oxides, the gap in r²SCAN with a U missed measured ones by 0.5 eV on average, and was about as often too wide as too narrow.", "With spin–orbit coupling a gap in r²SCAN+U+rVV10 is usually too narrow, so it needn't be nearer the real one than the gap without."], "structure": {"cell": {"a": 5.749, "c": 9.195}, "sites": [["W", "3a", 0.1915, 0, "2/3"], ["O", "3b", 0.7995, 0, "1/6"], ["O", "6c", 0.2378, 0.4936, 0.2527], ["N", "6c", 0.006, 0.2567, 0.7547], ["H", "6c", 0.1242, 0.4512, 0.7199], ["H", "6c", 0.184, 0.3883, 0.9457]], "relaxed_in": "r²SCAN+U+rVV10 (U = 3 eV on W)", "starting_structure": "a measured one from the Crystallography Open Database"}, "values": {"electron_mass_mₑ": 2.0, "electron_masses_by_direction_mₑ": {"in the ab plane": 24, "along c": 0.72}, "electron_density_of_states_mass_mₑ": 11, "effective_density_of_conduction_states_at_300_K_per_cm3": 9.2e+20, "conduction_bottom_at": "near k = (0.27, 0.35, 0.24)", "distance_to_the_next_conduction_band_eV": 0.14, "hole_mass_mₑ": 2.5, "hole_masses_by_direction_mₑ": {"in the ab plane": 2.3, "along c": 3.0}, "hole_density_of_states_mass_mₑ": 2.2, "effective_density_of_valence_states_at_300_K_per_cm3": 8.2e+19, "valence_top_at": "Γ", "distance_to_the_next_valence_band_eV": 0.07}, "ground_state": {"method": "r²SCAN+U+rVV10", "program": "dft", "energy_above_hull_meV_per_atom": 101, "magnetic_order": "none"}, "run_times": {"this_property": ["r²SCAN+U+rVV10 single point with band energies, 7 runs (30 atoms, 196 k-points): from 10 s (bands at 1 k-point) to 59 s (bands at 320 k-points) on 16 vCPUs (AMD EPYC), summing to 3.2 min.", "BoltzTraP2, band interpolation and Boltzmann transport (30 atoms, 6 bands, 599 irreducible k-points): 22 s on 4 vCPUs (AMD EPYC).", "Together these used 53 vCPU-minutes."]}}